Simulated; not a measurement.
{"formula": "SrZnHf2N4", "space_group": "Cmcm", "property": "spin–orbit splittings at the band edges", "method": {"name": "r²SCAN with spin–orbit coupling", "program": "dft", "known_error": "In our tests on 11 semiconductors with no atom heavier than tellurium, r²SCAN's split-off energies were typically 5% under the measured ones (in Carrier and Wei, arXiv:cond-mat/0403409), while its gaps are usually too narrow, and its spin splittings have had only one test against measurement (Sakano et al., arXiv:1205.3005)."}, "notes": ["The bands, and so the gap, were made self-consistent with spin–orbit coupling, with no atom moved.", "The crystal has an inversion, which with time reversal keeps every level twofold, so no band's spins are split.", "Coordinates of k are in the reciprocal axes of the conventional cell."], "structure": {"cell": {"a": 3.307, "b": 11.067, "c": 11.354}, "sites": [["Sr", "4c", 0, 0.1017, 0.25], ["Zn", "4c", 0, 0.834, 0.25], ["Hf", "8f", 0, 0.3661, 0.0506], ["N", "4a", 0, 0, 0], ["N", "4c", 0, 0.4301, 0.25], ["N", "8f", 0, 0.2585, 0.6022]], "relaxed_in": "r²SCAN", "starting_structure": "a calculated one from the Alexandria database"}, "values": {"r²SCAN_gap_without_the_coupling_eV": 0.99, "r²SCAN_gap_with_the_coupling_eV": 0.99, "valence_top_at": "Γ", "conduction_bottom_at": "zone-boundary point k = (0, 1, 0)", "valence_spin_splitting_meV": 0, "valence_spin_splitting_coefficient_α_eV_Å": 0, "conduction_spin_splitting_meV": 0, "conduction_spin_splitting_coefficient_α_eV_Å": 0}, "ground_state": {"method": "r²SCAN", "program": "dft", "energy_above_hull_meV_per_atom": 0, "magnetic_order": "none"}, "notes_on_the_results": {"notes": ["Without the coupling, the valence edge at Γ has three levels within 251 meV. With it, the second pair of levels there lies 94 meV lower than the first, and the third 258 meV lower. The closest fit to one threefold level has a split-off energy of 54 meV. That doesn't count as a value, since unrelated levels can fit an energy so far under their spread by chance.", "Without the coupling, the conduction edge isn't a threefold level that lies clear of the other bands, so it gets no split-off energy.", "The remaining notes are on the crystal's structure and ground state.", "At its size, the gap in r²SCAN is typically 20 to 40% too narrow, by our tests, and can be under half the real one."]}, "run_times": {"this_property": ["r²SCAN+SOC single point with band energies (16 atoms, 80 k-points, with a search for the band edges over many further k-points): 30 s on 16 vCPUs (AMD EPYC)."]}}